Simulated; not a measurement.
{"formula": "Cs3Rb2NpF9", "space_group": "P-3m1", "property": "magnetic ground state among collinear orders", "method": {"name": "r²SCAN", "program": "dft", "known_error": "On compounds of Ce, Yb and the actinides in our tests, it told rightly whether a magnet has a net moment or is an antiferromagnet in 29 of 41, and gave moments to 30 of 43 that have no magnetic order."}, "notes": ["The moments are spins alone, and a site's is that within a sphere whose radius is about 0.4 of its atom's shortest bond.", "The values with spin–orbit coupling rest on a further run, with no atom moved and the spins started along c. All the others leave it out. A small change in an actinide's spin doesn't show that the coupling matters little.", "A partly filled 5f shell has several states in r²SCAN, and a calculation can end in one that is up to 0.1 eV per atom above the lowest, with another gap and another ranking of the magnetic orders.", "The moments on neptunium are the spins alone, without the orbital moment, which opposes the spin and is usually as large or larger. The real moments on neptunium, and their order, may be quite different, or they may vanish.", "r²SCAN puts the filled 5f levels of neptunium too high and the empty ones too low, so the real gap may be much wider than r²SCAN's, as it was by 1.5 to 2 eV in our tests of three dioxides.", "With spin–orbit coupling a gap in r²SCAN is usually too narrow, so it needn't be nearer the real one than the gap without."], "caution": "Some of these results are doubtful; see the notes after them.", "structure": {"cell": {"a": 7.085, "c": 8.769}, "sites": [["Cs", "1a", 0, 0, 0], ["Cs", "2d", "1/3", "2/3", 0.2295], ["Rb", "2d", "1/3", "2/3", 0.8044], ["Np", "1b", 0, 0, 0.5], ["F", "3e", 0.5, 0, 0], ["F", "6i", 0.1403, 0.8597, 0.6497]], "relaxed_in": "r²SCAN", "starting_structure": "a calculated one from the Alexandria database"}, "values": {"magnetic_order": "antiferromagnetic", "kind_of_order_is_decided_in_this_method": false, "net_moment_μB_per_formula_unit": 0.0, "site_moments_μB": {"Np": [2.57, -2.57]}, "with_spin_orbit": {"sizes_of_spin_moments_μB": {"Np": 2.44}}, "without_it_on_the_same_k_points": {"sizes_of_spin_moments_μB": {"Np": 2.57}}, "list_of_orders": [{"order": "the ground state's order (spins opposed in 2/3 of the Np–Np pairs at 7.08 Å and none at 8.77 Å)", "energy_meV_per_magnetic_atom": -459}, {"order": "spins opposed in none of the Np–Np pairs at 7.08 Å and all at 8.77 Å", "energy_meV_per_magnetic_atom": -459}, {"order": "spins opposed in 2/3 of the Np–Np pairs at 7.08 Å and all at 8.77 Å", "energy_meV_per_magnetic_atom": -459}, {"order": "parallel spins", "energy_meV_per_magnetic_atom": 0}]}, "ground_state": {"method": "r²SCAN", "program": "dft", "energy_above_hull_meV_per_atom": 47}, "notes_on_the_results": {"notes": ["By their coarse meshes of k-points, the list's energies can be several meV off.", "The magnetic order is undecided, since the states that were compared may fill their orbitals differently. The values are for the one that ends lowest. Spins are opposed in 2/3 of the Np–Np pairs at 7.09 Å and in none at 8.77 Å. The spins form alternating (100) layers, 6.1 Å apart. With its spins parallel, the net moment is 3.00 μB per formula unit, which counts the spin outside the spheres too.", "This is the lowest state found from five collinear starts. The list's distances and energies, per Np, are from rougher runs with fewer k-points, on the structure relaxed from parallel spins. With the two compared states relaxed and with the full k-points, this state lies 208 meV per Np below parallel spins. The list leaves out the state without moments, which lies at +1813.", "Started afresh as the opposed orders were, parallel spins lie at −459 meV per Np too, with another filling of the orbitals. So the differences from parallel spins in the list aren't couplings of the spins, and the order is in doubt."]}}